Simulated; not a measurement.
{"formula": "Mg2VN3", "space_group": "C2/c", "property": "band gap under pressure", "method": {"name": "r²SCAN, from cells of slightly less and more volume with the shape and atoms relaxed, at 0 K", "program": "dft", "known_error": "In our tests of r²SCAN on nine mostly stiff crystals without moments, the gap's dE/d ln V was on average 1.0 eV from the measured one and its dE/dP 7 meV per GPa, though a soft crystal's error per GPa can be many times that."}, "caution": "Some of these results are doubtful; see the notes after them.", "structure": {"cell": {"a": 9.304, "b": 5.967, "c": 5.461, "beta": 118.22}, "sites": [["Mg", "8f", 0.1669, 0.0834, 0.0819], ["V", "4e", 0, 0.4157, 0.25], ["N", "4e", 0, 0.117, 0.25], ["N", "8f", 0.1505, 0.4347, 0.0602]], "relaxed_in": "r²SCAN", "starting_structure": "a guess, made by putting other elements into another crystal's structure, and relaxing or resizing it with learned potentials"}, "values": {"gap_slope_with_pressure_meV_per_GPa": -1.2, "gap_slope_with_log_volume_eV": 0.19, "least_direct_gap_slope_with_log_volume_eV": -0.87, "hydrostatic_bulk_modulus_GPa": 160}, "ground_state": {"method": "r²SCAN", "program": "dft", "energy_above_hull_meV_per_atom": 21, "band_gap_eV": 0.72, "magnetic_order": "none"}, "notes_on_the_results": {"notes": ["With 2% less and more volume (steps of 0.02 in ln V), and the shape and atoms relaxed, the pressure changes by +3.33 and −3.06 GPa, which is a bulk modulus of 160 GPa. Each 1% of volume changes a by 0.37%, b by 0.35% and c by 0.32%, and the angles too.", "The r²SCAN gap changes by −4 meV when squeezed and by +4 meV when stretched, so dE/d ln V is 0.19 eV and dE/dP is −1.2 meV per GPa.", "The least direct gap changes by +17 meV when squeezed and by −17 meV when stretched, so its dE/d ln V is −0.87 eV and its dE/dP is 5.4 meV per GPa.", "Its elastic constants didn't settle whether the structure is mechanically stable, and these results are for it with its symmetry kept.", "A slope of under 1 eV in the volume is within the method's error, so even its sign is unsure.", "The remaining notes are on the crystal's structure and ground state.", "The crystal lies 21 meV per atom above another structure of this formula, one from the Materials Project in space group Cmc2_1.", "At its size, the gap in r²SCAN is typically 20 to 40% too narrow, by our tests, and can be under half the real one."]}, "run_times": {"this_property": ["r²SCAN relaxation in a fixed cell, 7 runs (12 atoms, 294 k-points): from 7 s (2 steps) to 15 s (6 steps) on 16 vCPUs (AMD EPYC), summing to 81 s.", "r²SCAN single point with band energies, 3 runs (12 atoms): from 13 s (150 k-points, bands at 63 k-points) to 14 s (180 k-points, bands at 64 k-points) on 4 vCPUs (AMD EPYC), summing to 41 s.", "Together these used 24 vCPU-minutes."]}}